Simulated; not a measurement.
{"formula": "Ca2Pd3Ge", "space_group": "R-3m", "property": "core-level shift in X-ray photoemission", "of": {"line": "Ge 3d", "reference": "germanium, in space group 227"}, "method": {"name": "r²SCAN without spin–orbit coupling, with a core electron lifted to the Fermi level on one atom in a supercell of 48 atoms, and the valence electrons relaxed (ΔSCF). Our own script subtracts the reference crystal's result", "program": "VASP 6.6.1, with our DFT code and pydefect 0.10.1 for a charged supercell's images", "known_error": "In our tests on 43 lines of metals it missed the measured shifts by 0.3 eV on average, and Pd's and Pt's in intermetallics were about 0.6 too high."}, "notes": ["The reference is counted from its valence band's top, so the shift is higher than it would be from its Fermi level, by up to its gap. The reference's hole is corrected for its periodic images, and that is subtracted with it.", "A positive shift is a higher binding energy than the reference's. The initial-state part is from the level's depth in the ground state, and the screening part is positive where the hole is screened less well than in the reference. Satellites, vibrations and surfaces are left out.", "The level's depth is from the crystal's own cell, and the screening part from two runs of the supercell with the same settings, with the hole and without. There the hole's atom is a species of its own, and the others may have softer PAW files.", "The reference was calculated at its measured structure."], "structure": {"cell": {"a": 5.614, "c": 12.318}, "sites": [["Ca", "6c", 0, 0, 0.3716], ["Pd", "9d", 0.5, 0, 0.5], ["Ge", "3a", 0, 0, 0]], "relaxed_in": "r²SCAN", "starting_structure": "a calculated one from the Materials Project"}, "values": {"binding_energy_from_the_fermi_level_eV": 28.96, "binding_energy_shift_eV": -0.4, "initial_state_part_eV": -0.09, "screening_part_eV": -0.31, "counted_from": "the Fermi level", "reference_counted_from": "the valence band's top"}, "ground_state": {"method": "r²SCAN", "program": "our DFT code", "energy_above_hull_meV_per_atom": 0, "magnetic_order": "none"}, "run_times": {"this_property": ["Our DFT code, r²SCAN DFPT permittivity and Born charges with their ground state (2 atoms, 9×9×9 k-mesh, 9×9×9 k-mesh for the density and further k-points of its own for the field's response): 6 s on 4 vCPUs (AMD EPYC).", "pydefect, image-charge correction: 3 s on 4 vCPUs (AMD EPYC).", "Its runs, timed or not, include those on its reference."]}}